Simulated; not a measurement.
{"formula": "NiGaCrO4", "space_group": "P4_122", "property": "dielectric response", "method": {"name": "r²SCAN+U (U = 2.4 eV on Ni and 1 eV on Cr) finite displacements for the vibrations and the Born charges, by forces and Berry phases, and HSE06 perturbation theory for the electronic permittivity, at 0 K, in its magnetic order and averaged over that order's domains", "program": "dft", "known_error": "In our tests of this method on magnetic insulators in which HSE06 gave a value, most of them with a U, the electronic permittivity was typically 5% from the measured one (12 crystals, whose mean errors reached 10%), and the static one typically 7% (15, many measured at room temperature, whose mean errors reached 21%)."}, "notes": ["The indices and the reflectance, at normal incidence, hold well below the gap and above the vibrations, and the polarisability is by Clausius and Mossotti's relation. A single permittivity is a mean over directions, and the single index and the reflectance follow from the mean electronic permittivity. The principal indices are listed lowest first, and the birefringence is their spread.", "Tensors have x along a and y in the plane of a and b, and a Born tensor is that of the atom at its site's listed position, with a row for each direction of the field. An element's sites are numbered in the structure's order.", "The listed frequencies are harmonic, at Γ and transverse, with each degenerate set given once. Stability away from Γ wasn't calculated.", "The static permittivity is for a cell that keeps its shape, so it leaves out any part from a piezoelectric strain.", "The remaining notes are on the crystal's structure and ground state.", "In our tests on oxides, the gap in r²SCAN with a U missed measured ones by 0.5 eV on average, and was about as often too wide as too narrow.", "r²SCAN+U can choose the wrong magnetic order, or give one to a crystal that really has none."], "caution": "Some of these results are doubtful; see the notes after them.", "values": {"static_permittivity": 9.04, "electronic_permittivity": 4.28, "ionic_permittivity": 4.77, "refractive_index": 2.07, "principal_refractive_indices": [2.065, 2.07, 2.07], "birefringence": 0.005, "reflectance_below_the_gap": 0.121, "electronic_polarisability_Å3_per_formula_unit": 8.82, "static_permittivity_tensor": [[9.06, 0, 0], [0, 9.06, 0], [0, 0, 9.01]], "electronic_permittivity_tensor": [[4.28, 0, 0], [0, 4.28, 0], [0, 0, 4.26]], "born_charges_e": [{"site": "Ni", "mean": 1.96, "tensor": [[2.15, 0, -0.15], [0, 1.74, 0], [-0.14, 0, 2.0]]}, {"site": "Ga", "mean": 3.18, "tensor": [[3.19, -0.03, 0.14], [-0.03, 3.19, -0.14], [-0.06, 0.06, 3.16]]}, {"site": "Cr", "mean": 3.09, "tensor": [[3.16, 0, 0.35], [0, 3.09, 0], [0.33, 0, 3.02]]}, {"site": "O1", "mean": -2.04, "tensor": [[-2.41, -0.32, -0.33], [-0.28, -1.89, 0], [-0.32, 0, -1.82]]}, {"site": "O2", "mean": -2.08, "tensor": [[-1.78, 0.23, -0.03], [0.27, -2.18, -0.25], [-0.03, -0.27, -2.28]]}], "infrared_active_frequencies_cm-1": [161, 181, 186, 193, 195, 202, 208, 234, 245, 268, 320, 344, 352, 366, 371, 401, 420, 420, 449, 450, 463, 472, 495, 519, 542, 605, 617, 622, 630, 688, 701], "permittivity_that_each_adds": [0.01, 0.01, 0.03, 0.33, 0.14, 0.03, 0.01, 0.01, 0.08, 0.01, 0.14, 0.0, 0.0, 0.06, 0.04, 0.03, 0.42, 0.22, 1.24, 0.0, 0.01, 0.02, 0.54, 0.04, 0.56, 0.1, 0.46, 0.2, 0.0, 0.04, 0.0], "other_optical_frequencies_cm-1": [136, 137, 161, 183, 188, 209, 231, 254, 292, 318, 329, 362, 372, 385, 415, 418, 452, 458, 477, 496, 500, 510, 543, 547, 606, 612, 617, 643, 696, 729], "highest_polar_longitudinal_frequency_cm-1": 743}, "structure": {"cell": {"a": 5.854, "c": 8.258}, "sites": [["Ni", "4a", 0, 0.247, 0], ["Ga", "4c", 0.2503, 0.2503, 0.375], ["Cr", "4b", 0.5, 0.2481, 0], ["O", "8d", 0.0121, 0.2583, 0.7508], ["O", "8d", 0.2579, 0.4904, 0.9912]], "relaxed_in": "r²SCAN+U (U = 2.4 eV on Ni and 1 eV on Cr)", "starting_structure": "a calculated one from the Open Quantum Materials Database"}, "ground_state": {"method": "r²SCAN+U", "program": "dft", "energy_above_hull_meV_per_atom": 0, "magnetic_order": "antiferromagnetic"}, "notes_on_the_results": {"notes": ["Those differ slightly, which adds to the error of any difference between the runs, and can by itself fail a check.", "Perturbation theory here doesn't take r²SCAN with spin, so the electronic permittivity is HSE06's, on the same structure. The field's k-mesh was a little too coarse. So HSE06's response is corrected by half of the change that PBEsol+U shows from that mesh to a converged one, since HSE06's electronic permittivity changed by about that share in our tests. Uncorrected, the mean electronic permittivity is 4.21.", "Of the 4.77 that the ions add to the mean permittivity, 1.24 comes from the vibration at 449 cm⁻¹ (kinetic energy 75% O and 18% Cr), 0.56 from that at 542 cm⁻¹ (76% O and 19% Cr) and 0.54 from that at 495 cm⁻¹ (65% O and 33% Cr). The lowest vibration that adds 0.1 or more is at 193 cm⁻¹ (39% Ni, 33% Ga, 16% O and 13% Cr), and adds 0.33. The polar vibrations' mean frequency, weighted by what each adds and taken over inverse squares, is 375 cm⁻¹.", "The lowest optical vibration's kinetic energy is 44% Ga, 26% Ni, 16% O and 14% Cr, and the highest one's 100% O.", "For comparison, the crystal was relaxed again and calculated wholly in PBEsol, with a U of 2.8 eV on Cr and 6.2 eV on Ni. Its volume there is 0.1% smaller. Its gap on the k-mesh is then 2.81 eV. That gives a mean electronic permittivity of 4.97 and a static one of 9.75, with the lowest vibration at 130 cm⁻¹. That relaxation, and any run in PBEsol with phonons or Berry phases, count in this record's times, but not in its values."]}, "run_times": {"this_property": ["r²SCAN+U finite-difference Γ-point phonons with their ground state (56 atoms, 3×3×3 k-mesh, spin-polarised): 18 min on 16 vCPUs (AMD EPYC).", "r²SCAN+U single point with Berry-phase polarisation, 43 runs (56 atoms, 3×3×3 k-mesh, spin-polarised): 27 s to 1.7 min each on 16 vCPUs (AMD EPYC), summing to 56 min.", "HSE06 single point (56 atoms, 4 k-points, spin-polarised): 29 s on 16 vCPUs (AMD EPYC).", "HSE06 DFPT permittivity and Born charges with their ground state (56 atoms, 4 k-points, spin-polarised): 51 min on 32 vCPUs (AMD EPYC).", "PBEsol+U single point, 2 runs (56 atoms, spin-polarised): 33 s (3×3×3 k-mesh) and 3.0 min (96 k-points) on 4 vCPUs (Intel Xeon 6975P-C).", "PBEsol+U single point (56 atoms, 96 k-points, spin-polarised): 59 s on 16 vCPUs (AMD EPYC).", "PBEsol+U single point with band energies, 4 runs (56 atoms, 96 k-points, spin-polarised): from 64 s to 1.7 min (both of those: bands at 32 k-points) on 16 vCPUs (AMD EPYC), summing to 5.4 min.", "PBEsol+U single point with band energies, 2 runs (56 atoms, 96 k-points, spin-polarised): 2.0 min (bands at 10 k-points) and 2.1 min (bands at 18 k-points) on 4 vCPUs (Intel Xeon 6975P-C).", "PBEsol+U DFPT permittivity and Born charges with their ground state (56 atoms, 4 k-points, spin-polarised): 8.8 min on 16 vCPUs (AMD EPYC).", "PBEsol+U DFPT permittivity and Born charges with their ground state (56 atoms, 36 k-points, further k-points of its own for the field's response, spin-polarised): 3.8 min on 16 vCPUs (Intel Xeon).", "PBEsol+U relaxation (56 atoms, 3×3×3 k-mesh, spin-polarised, 4 steps): 86 s on 4 vCPUs (Intel Xeon 6975P-C).", "PBEsol+U DFPT Γ-point phonons, permittivity and Born charges with their ground state (56 atoms, 36 k-points, further k-points of its own for the field's response, spin-polarised): 9.4 min on 16 vCPUs (AMD EPYC).", "Together these used 55 vCPU-hours."]}}